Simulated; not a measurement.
{"formula": "Cs2Ba3Cu2Sb2S10", "space_group": "C2/m", "property": "point defect", "of": {"defect": "F on S's site", "site": ["S", "8j", 0.1677, 0.2554, 0.2267]}, "method": {"name": "r²SCAN+rVV10 supercell at one k-point, searched from several starting structures in PBEsol, corrected for its size, and set against HSE06's band edges", "program": "VASP 6.6.1, with our DFT code for the band edges and the permittivity, and pydefect 0.10.1 for the correction"}, "notes": ["Charges from +3 to −3 were calculated, in a supercell of 57 atoms whose images lie 9.9 Å apart. There, at one mean-value k-point, away from Γ, VASP relaxed 24 defect structures with PBEsol, and then, with r²SCAN+rVV10, the best at each charge that the defect held. A relaxation stops, often at its first step in the second functional, once it is predicted to gain under 4 meV more in the first or 8 meV in the second, and that gain is counted. One that runs out of steps may have up to 50 meV left. The size correction (after Kumagai and Oba) uses a static permittivity of 10.0 to 14.6 by axis. Of three sites it is on the one that is lowest at a charge of +1, by 0.06 and 0.68 eV in PBEsol. Its other charges were started only there, and on another site its levels may differ.", "The remaining notes are on the crystal's structure and ground state.", "r²SCAN+rVV10 puts Cu's and Ag's filled d levels too high, so such a compound's gap is typically 0.6 to 1.1 eV too narrow, and can close."], "structure": {"cell": {"a": 16.109, "b": 7.41, "c": 9.362, "beta": 116.67}, "sites": [["Cs", "4i", 0.2888, 0, 0.0665], ["Ba", "2a", 0, 0, 0], ["Ba", "4i", 0.1655, 0, 0.5117], ["Cu", "4h", 0, 0.2923, 0.5], ["Sb", "4i", 0.4336, 0, 0.7772], ["S", "4i", 0.3844, 0, 0.4906], ["S", "8j", 0.063, 0.1448, 0.7359], ["S", "8j", 0.1677, 0.2554, 0.2267]], "relaxed_in": "r²SCAN+rVV10", "starting_structure": "a calculated one from the Open Quantum Materials Database"}, "values": {"host_band_gap_eV": 2.41, "stable_charges": [1, -1, -2, -3], "transition_levels": [{"charges": "+1/-1", "above_valence_band_eV": 0.86, "below_conduction_band_eV": 1.55}, {"charges": "-1/-2", "above_valence_band_eV": 1.58, "below_conduction_band_eV": 0.83}, {"charges": "-2/-3", "above_valence_band_eV": 1.73, "below_conduction_band_eV": 0.68}], "formation_energy_with_fermi_level_at_valence_band_top_eV": {"+1": 0.56, "-1": 2.28, "-2": 3.87, "-3": 5.59}, "formation_energy_with_fermi_level_in_mid_gap_eV": 1.08, "growth_for_these_energies": {"favours_the_defect": "most", "chemical_potentials_from_elements_at_0_K_eV": {"F": -4.14, "S": -0.54}, "in_equilibrium_with": ["solid Cs₃SbS₄ from the Materials Project", "solid Ba₈Sb₆S₁₇ from the Materials Project", "solid CsCu₂S₂ (structure by analogy)", "solid BaCuSF from the Materials Project", "solid BaSbS₂F (structure by analogy)"]}, "unpaired_electrons": {"+1": 0, "-1": 0, "-2": 1, "-3": 0}, "capture_of_a_carrier": {"charge_before": -2, "captures": "hole", "zero_phonon_line_eV": 1.58, "relaxation_energy_eV": 0.7, "mean_phonon_energy_meV": 13, "huang_rhys_factor": 52.8, "classical_barrier_to_nonradiative_capture_eV": 0.28, "emission_peak_if_radiative_eV": 0.89, "emission_width_at_300_K_eV": 0.45}}, "ground_state": {"method": "r²SCAN+rVV10", "program": "our DFT code", "energy_above_hull_meV_per_atom": 0, "magnetic_order": "none"}, "notes_on_the_results": {"notes": ["Aligned by the mean electrostatic potential, HSE06's valence-band top lies 0.61 eV below r²SCAN+rVV10's, and its conduction-band bottom 0.23 eV above r²SCAN+rVV10's, whose gap is 1.57 eV with the supercell's settings. These values leave out spin–orbit coupling, which hardly changes the ground state's gap. Unless it is said below, a deep level stays put while those edges move, so its depth changes by that edge's shift.", "The level (+1/−1) takes more than one electron at once (negative U), and there the charge 0 lies 0.25 eV higher with its hole self-trapped (and its self-interaction taken out).", "At a charge of +1, it has 1 Sb at 2.10 Å, where S had 1 Sb at 2.43 Å, and lies 0.7 Å off the site. At a charge of −1, it has 2 Ba at 2.57 to 2.62 Å and 1 Sb at 2.90 Å, where S had 1 Sb at 2.43 Å, and lies 0.7 Å off the site, and one S atom has moved 0.9 Å towards the defect's site. At a charge of −2, with one unpaired electron and 76% of the atoms' spin on two S and two Cu, it has 2 Ba at 2.56 to 2.64 Å and 1 Sb at 2.90 Å, where S had 1 Sb at 2.43 Å, and lies 0.8 Å off the site, and one S atom has moved 0.9 Å towards the defect's site. At a charge of −3, it has 1 Ba at 2.52 Å, 2 Cs at 2.94 to 3.01 Å and 1 Sb at 2.95 Å, where S had 1 Sb at 2.43 Å, and lies 0.9 Å off the site, and 3 S atoms have moved 0.7 to 0.9 Å off their sites.", "At a charge of −2 the defect can capture a hole from the valence-band top, which frees 1.58 eV. The atoms then move, by 7.1 amu^½ Å in mass-weighted distance, and give 0.70 eV to phonons, so the emission peaks at 0.89 eV. Of that relaxation, 0.12 eV is the correction for the cell's size, mostly for the ions' polarisation beyond it. The motion and its forces are only those within the cell. By the forces that set off that motion, the phonons' mean energy is 13 meV, and so the Huang–Rhys factor is 53. That makes the band 0.23 eV wide at half its height in the cold, and 0.45 eV at 300 K. The two states' parabolas cross 0.28 eV up, which is the classical barrier to capture without light. Any error in HSE06's gap passes into these energies. Stiff modes rule the phonons' mean energy, so the Huang–Rhys factor is a lower bound. The hole is taken from its band's edge, though by this method it first traps itself in this crystal, by perhaps 0.16 eV, which would lower the zero-phonon line by as much. In our tests in GaN, this method's emission peaks were 0.15 to 0.9 eV too low.", "With the Fermi level at the valence-band top, the formation energy is 1.68 eV at a charge of 0. By these runs that charge is never stable.", "F₂ is taken as no richer than at 1000 K and 1 bar, and all else is at 0 K. With the Fermi level less than 0.55 eV below the conduction-band bottom its energy is below zero, so it would form until it had pushed the Fermi level back.", "By this method, the last electron at a charge of −2 and −3 is bound hardly more deeply, if at all, than one that traps itself in the perfect crystal, which gains 0.77 eV with its self-interaction avoided. So it may belong or pass to the host, and those charges may not be stable. The charge −2 is stable by only 0.07 eV, which is within this method's error, so it may not be stable at all. Only the nearest neighbours are listed, so longer bonds may be left out. HSE06 often makes so wide a gap too narrow, by a few tenths of an eV or, in the widest, by over 2 eV, so levels may lie further from one edge or both than is given, and one just inside the true gap may be missed. The edges' error also passes into the formation energies of charged states, and of those with a shallow or localised carrier."], "on_the_method": {"known_error": "Twenty donors' levels were 0.15 eV from measured ones on average, but the seven deeper than 0.1 eV were 0.4 off and the worst 1.4; formation energies were 0.5 eV off for Schottky and Frenkel pairs, nearly all in halides, and a like calculation of neutral oxygen vacancies was 0.8 eV off."}}, "run_times": {"this_property": ["Our DFT code, r²SCAN single point (19 atoms, 3×3×3 k-mesh): 12 s on 4 vCPUs (AMD EPYC).", "Our DFT code, r²SCAN single point (19 atoms, 100 k-points): 11 s on 16 vCPUs (AMD EPYC).", "Our DFT code, r²SCAN single point with band energies, 3 runs (19 atoms, 3×3×3 k-mesh): from 11 s (bands at 17 k-points) to 16 s (bands at 68 k-points) on 16 vCPUs (AMD EPYC), summing to 41 s.", "Our DFT code, HSE06 single point with band energies (19 atoms, 3×3×3 k-mesh, bands at 3 k-points): 3.1 min on 16 vCPUs (AMD EPYC).", "Our DFT code, r²SCAN single point with band energies (19 atoms, 36 k-points, bands at 4 k-points): 32 s on 4 vCPUs (Intel Xeon).", "Our DFT code, r²SCAN DFPT Γ-point phonons, permittivity and Born charges with their ground state (19 atoms, 36 k-points, further k-points of its own for the field's response): 64 s on 16 vCPUs (AMD EPYC).", "pydefect, finite-size charge corrections, 42 runs: 1 to 4 s each on 4 vCPUs (AMD EPYC), summing to 96 s.", "Its runs, timed or not, include those on the perfect crystal, and any on an element, but not those behind its hull of competing phases."]}}